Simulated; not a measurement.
{"formula": "MgGeN2", "space_group": "Cm", "property": "point defect", "of": {"defect": "N vacancy", "site": ["N", "2a", 0.4428, 0, 0.7956]}, "method": {"name": "DD-RSH-CAM supercell at one k-point, with the atoms held where r²SCAN left them after a search in PBEsol, and corrected for its size", "program": "VASP 6.6.1, with our DFT code for the band gap and the permittivities, and pydefect 0.10.1 for the correction", "known_error": "Seven anion vacancies' levels were 0.2 eV from measured ones on average."}, "notes": ["The remaining notes are on the crystal's structure and ground state.", "The gap in r²SCAN is typically 20 to 30% too narrow, by our tests."], "caution": "Some of these results are doubtful; see the notes after them.", "values": {"host_band_gap_eV": 3.4, "stable_charges": [1, 0], "further_charges_may_be_stable": true, "transition_levels": [{"charges": "+1/0", "above_valence_band_eV": 3.12, "below_conduction_band_eV": 0.28}]}, "structure": {"cell": {"a": 10.547, "b": 3.149, "c": 5.738, "beta": 98.56}, "sites": [["Mg", "2a", 0, 0, 0], ["Mg", "2a", 0.2491, 0, 0.7536], ["Ge", "2a", 0.4955, 0, 0.5144], ["Ge", "2a", 0.7463, 0, 0.2661], ["N", "2a", 0.2004, 0, 0.0944], ["N", "2a", 0.4428, 0, 0.7956], ["N", "2a", 0.6728, 0, 0.5405], ["N", "2a", 0.9296, 0, 0.3325]], "relaxed_in": "r²SCAN", "starting_structure": "a calculated one from the Alexandria database"}, "ground_state": {"method": "r²SCAN", "program": "our DFT code", "energy_above_hull_meV_per_atom": 99, "magnetic_order": "none"}, "notes_on_the_results": {"notes": ["Charges from +3 to −1 were calculated, in a supercell of 80 atoms whose images lie 10.5 Å apart. There, at one mean-value k-point, away from Γ, VASP relaxed eleven defect structures with PBEsol, and then, with r²SCAN, the best at each charge that the defect held. A relaxation stops, often at its first step in the second functional, once it is predicted to gain under 4 meV more in the first or 8 meV in the second, and that gain is counted. One that runs out of steps may have up to 50 meV left. The size correction (after Kumagai and Oba) uses a static permittivity of 7.8 to 10.1 by axis. Of three sites it is on the one that is lowest at a charge of +3, by 0.76 and 1.21 eV in PBEsol. Its other charges were started only there, and on another site its levels may differ. Of the four sites that N has, only three were calculated.", "VASP then ran DD-RSH-CAM on three of the defect's structures and on the perfect cell, with the atoms held. Those are the states that were stable in r²SCAN or might become so, and the hybrid hasn't tested any other charge. The valence-band top is the perfect cell's highest level, moved by r²SCAN's step from its k-point to the true top, and the gap of 3.4 eV is DD-RSH-CAM's by our DFT code. DD-RSH-CAM's share of exact exchange falls from 100% at short range to 20% at long range, which is the inverse of the crystal's electronic permittivity, and is half way between at 0.3 Å.", "As the Fermi level rises through the gap, the defect's charge seems to go from +1 to 0. (+1/0) lies 3.12 eV above the valence-band top and 0.28 eV below the conduction-band bottom. No negative state was found to be stable in the gap.", "Counting from the valence-band top, the study from r²SCAN's energies, in HSE06's gap of 2.8 eV, has (+1/0) at 2.54 eV. That puts (+1/0) 0.22 eV below HSE06's conduction-band bottom.", "At a charge of +1, its nearest Ge (at first 1.78 Å away) moves about 0.15 Å inwards, and its 3 nearest Mg (at first 2.01 Å away) move about 0.1 Å outwards. At a charge of 0, with one unpaired electron and 58% of the atoms' spin on one Ge, two Mg and two N, its nearest Ge (at first 1.78 Å away) moves about 0.1 Å inwards, and its 3 nearest Mg (at first 2.01 Å away) move by under 0.05 Å on average.", "The study in r²SCAN has these doubts, which the hybrid hasn't tested. A separate search, for the crystal's doping limits, found this defect lower, with a formation energy at the valence-band top of 3.98 eV at a charge of −1, though perhaps on another site. So a stable charge or a level may be missing or wrong here.", "The remaining notes are on the crystal's structure and ground state.", "The crystal lies 99 meV per atom above another structure of this formula, one from the Materials Project in space group Pna2_1."]}, "run_times": {"this_property": ["Our DFT code, r²SCAN DFPT permittivity and Born charges with their ground state (8 atoms, 160 k-points, further k-points of its own for the field's response): 24 s on 16 vCPUs (AMD EPYC).", "Our DFT code, RPA@r²SCAN dielectric matrix at one q-point with its ground state (8 atoms, 9 k-points, 846 empty bands, 150 eV screening cutoff): 16 s on 4 vCPUs (Intel Xeon).", "Our DFT code, DD-RSH-CAM single point (8 atoms, 96 k-points): 13 min on 16 vCPUs (Intel Xeon).", "Our DFT code, DD-RSH-CAM's screened stand-in single point with band energies (8 atoms, 96 k-points, bands at 2 k-points): 12 min on 16 vCPUs (Intel Xeon).", "Our DFT code, r²SCAN single point (8 atoms, 96 k-points): 9 s on 4 vCPUs (Intel Xeon).", "Our DFT code, HSE06 single point with band energies (8 atoms, 96 k-points, bands at 2 k-points): 14 min on 16 vCPUs (Intel Xeon).", "Our DFT code, r²SCAN single point with band energies (8 atoms, 225 k-points, bands at 4 k-points): 12 s on 4 vCPUs (Intel Xeon).", "Our DFT code, r²SCAN DFPT Γ-point phonons, permittivity and Born charges with their ground state (8 atoms, 160 k-points, further k-points of its own for the field's response): 42 s on 16 vCPUs (Intel Xeon).", "pydefect, finite-size charge corrections, 13 runs: 2 to 4 s each on 4 vCPUs, summing to 34 s.", "Its runs, timed or not, include those on the perfect crystal, and the semilocal search for the defect's structures."]}}